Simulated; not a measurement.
{"reaction": "[Ti(OH)₄(H₂O)₂] + H₃P₂O₇⁻ + H⁺ ⇌ [TiO(H₂P₂O₇)(H₂O)₃] + 2 H₂O", "what": "Exchange of hydroxide, oxide or water for H₃P₂O₇⁻, and a proton, to give Ti(IV) with 1 × pyrophosphate, at a net charge of 0", "ligand": {"name": "pyrophosphate", "as_a_neutral_molecule": "H₄P₂O₇", "SMILES_without_its_movable_protons,_and_with_its_donors_numbered": "[O-:1]P([O-:2])(=[O:3])OP([O-:4])([O-:5])=[O:6]"}, "about": "An equilibrium in water at 25 °C and infinite dilution, of the sort that decides what wet etches, cleans and polishes dissolve and keep in solution. A complex here has one central atom, and is given in its lowest form found, with whatever number of bound waters that has. Ions and ligands are crossed to fill series, so many of these species would really precipitate, polymerise or react further, or form too slowly to be seen, and none of that is considered.", "series": ["Exchange of hydroxide, oxide or water for H₃P₂O₇⁻, and a proton, to give M(IV) with 1 × pyrophosphate, at a net charge of 0", "Exchange of hydroxide, oxide or water for L, with a charge of −1, and a proton, to give Ti(IV) with 1 × L, at a net charge of 0", "Exchange of hydroxide, oxide or water for H₃P₂O₇⁻, and a proton, to give Ti(IV) with n × pyrophosphate, at a net charge of 0", "Exchange of hydroxide, oxide or water for H₃P₂O₇⁻, and a proton, to give Ti(IV) with 1 × pyrophosphate, at a net charge of q"], "method": {"solvent": "There are two models of the water, both inside a continuum. The fuller one gives each solute 12 explicit outer waters, beyond any that are bound to its centre. The other has no outer waters. The continuum has no hydrogen bonds, and hydrates small or highly charged ions too weakly, so without outer waters a reaction that neutralises charge is often too favourable by many powers of ten.", "structures": "The learned potential OrbMol-v2, with a cheap continuum and corrections from DFT, searched the number of bound waters, the donors, the protons' places, the shape and the conformation. The lowest forms were then relaxed in B3LYP-D4 by PySCF, in C-PCM water with SMD's radii, with def2-SVP on H to F, def2-TZVP on heavier atoms (less the main groups' f functions), and diffuse functions on N, chalcogens and halogens. They were ranked by their free energy in ωB97M-V, the main method, less 8 kJ/mol for each bound water, which is our estimate of its gain from outer waters. The lowest was given outer waters, as were any close second and any likely form with one or two more bound waters, which may last only among outer ones. The lowest of those was then taken, by that method and the potential's vibrations, or by DFT's own where those were in doubt. It's used in every method. The model with no outer waters uses the form from which that cluster was begun, which needn't be its own lowest. Except under its clusters, a species is described below as it is with no outer waters.", "outer_waters": "The learned potential searched about 250 arrangements of the outer waters on that form, and B3LYP-D4 relaxed the whole of the likeliest cluster in which the solute keeps its protons and ligands. Its vibrations are from one-sided differences of DFT's forces, less the potential's estimate of their anharmonic error. A solute X has the chemical potential of X(H₂O)₁₂, less that of (H₂O)₁₂ at a twelfth of the liquid's concentration. One minimum so stands for the liquid's many arrangements. Bound waters may come off as it relaxes, which leaves more than 12 outer ones, and those further ones are subtracted at water's own chemical potential. The solute's conformation isn't searched again among the waters, so it may keep an inner hydrogen bond that they would really open. A free ligand, or an ion with only water's ligands, usually has the mean of two or three independent searches. Any CCSD(T) value with outer waters is ωB97M-V's, plus what CCSD(T) changes in the reaction without them, in which each proton is for this counted as H₃O⁺ less H₂O. There is none if a species has another form among the waters.", "free_energies": "All methods share the terms for nuclear motion: a rigid rotor with B3LYP-D4's unscaled harmonic vibrations, from differences of its forces, with Grimme's free-rotor entropy for modes under about 100 cm⁻¹. Small imaginary wavenumbers, which waters' nearly free turns often give, count as real. The terms include the spin's multiplicity and the symmetry number, which for a complex and its clusters is that of its donors on the nearest ideal polyhedron, halved if it's chiral and its ligand isn't. A linear complex has the whole molecule's, if that is larger. Other forms, conformers and orbital degeneracy aren't counted. Solutes are at 1 mol/L, and water is the pure liquid.", "stand_ins": "So it searched again, with a closed-shell element standing in for the centre, for the outer waters of [Ti(OH)₄(H₂O)₂], and for the outer waters of [TiO(H₂P₂O₇)(H₂O)₃]. DFT relaxed both results with the real element, and the second was taken if it was clearly lower or a new form.", "open_forms": "Where one of the free ligand's lowest forms was closed by a hydrogen bond from an acidic OH, its open conformers were searched too, and the lowest was also given outer waters, unless it lay far higher.", "energies": "Final energies are single points by PySCF, in the def2-TZVPD basis with density fitting, in SMD's continuum of water at 25 °C, with SMD18's radii for Br and I and at least 2 Å for each metal. Elements past Kr have def2's scalar-relativistic core potentials, and there is no other relativity, no spin–orbit coupling and no counterpoise correction. The second continuum is C-PCM, with 1.2 times the van der Waals radii (1.32 Å for H, and at least 2.4 Å for metals) and no surface tensions. The values in a vacuum are on the same structures. There most ions with two or more negative charges don't bind their last electrons, which only the basis holds in. CCSD(T) is a composite estimate of its basis limit in a vacuum, with ωB97M-V's solvation energy added: Hartree–Fock in quadruple zeta, MP2's correlation extrapolated from triple and quadruple zeta (both by PySCF), and Psi4's DLPNO-CCSD(T) less its local MP2 in triple zeta, with its normal cut-offs, but for a tight one on pairs and looser ones on triples. The bases are jun-cc-pV(n+d)Z for H, B to F and Al to Cl, cc-pwCVnZ for the d block, and aug-cc-pwCVnZ less its highest diffuse shell for the heavier p block, with core potentials from Cu on. The d block's outer cores and the heavier p block's d shells are correlated, and other cores are frozen. On 14 small reactions of ours, the local approximation was 0.014 eV (0.6% of their mean size) from canonical CCSD(T) on average, and at most 0.04 eV (3%), and bound every complex a little too weakly. The local approximation can err more for a metal's oxo ions than for other species. On seven such reactions it was within 0.04 eV of canonical CCSD(T) for four, and off by 1.0, 2.2 and 2.3 powers of ten for the rest, the last being for HMnO₄'s pKa with no outer waters, which it puts at −2.0 against the canonical −4.3 (about 50% off).", "water": "With outer waters, a water molecule's chemical potential is the step from (H₂O)₁₂ to (H₂O)₁₃, by the means of about 16 searches of each. Without them, it's that of one molecule in the continuum, at 55.34 mol/L.", "protons": "With outer waters, the proton's chemical potential is calculated, as the step from (H₂O)₁₂ to H⁺(H₂O)₁₂. Without them it isn't calculated: its hydration free energy is −1112.5 kJ/mol, which Tissandier and colleagues derived from measurements (as given by Kelly, Cramer and Truhlar, J. Phys. Chem. B 111, 408).", "properties": "Charges, spins and Wiberg's bond orders are of ωB97M-V's orbitals in SMD, in intrinsic atomic orbitals that are built on the free atoms' Hartree–Fock orbitals. The frontier levels are that calculation's too, where the lowest empty one is often a diffuse state, and the dipole is about the centre of mass.", "tests": "Of 464 species that were searched again with twice the starts, 13 came out over 14 kJ/mol lower with outer waters, which is 2.5 powers of ten in a constant, and 13 as much higher. The largest fall was 25 kJ/mol. Of 925 searches of outer waters on ions that had several, 1 ended over 25 kJ/mol above their middle one, or the lower of two. Such a stray is left out, but wouldn't be noticed in a complex with a ligand, which nearly always has only one. In 189 reactions with no outer waters, ωB97M-V/def2-QZVPPD was 2.9 kJ/mol from the main method on average (4.2% of their free energies' mean size). In 189 reactions with no outer waters, ωB97M-V by Psi4 was 0.9 kJ/mol from the main method on average (1.3% of their free energies' mean size).", "runs": "The runs below include those on rival forms, whose warnings needn't apply to the forms that are used."}, "doubts": ["Some of these results are doubtful; see the notes after them."], "results": [{"model": "with 12 outer waters", "equation": "[Ti(OH)₄(H₂O)₂] + H₃P₂O₇⁻ + H⁺ ⇌ [TiO(H₂P₂O₇)(H₂O)₃] + 2 H₂O", "known_error": "We found too few measured constants of this sort to check it. As a rough guide, this is the check of our binding constants. Against 553 binding constants that were measured, or follow from measured constants, ωB97M-V's values with 12 outer waters were 2.5 powers of ten off on average (50% of their mean size), with a mean error of +1.8.", "scatter": "Independent searches of one solute's outer waters scatter by about 6 kJ/mol, which here is a standard deviation of about 1.4 in the value.", "log₁₀ K of exchange": {"ωB97M-V": 13.3, "PBE0-D3(BJ)": 11.6, "r²SCAN-D4": 7.8}}, {"model": "with no outer waters", "equation": "[Ti(OH)₄(H₂O)₂] + H₃P₂O₇⁻ + H⁺ ⇌ [TiO(H₂P₂O₇)(H₂O)₃] + 2 H₂O", "known_error": "We found too few measured constants of this sort to check it. As a rough guide, this is the check of our binding constants. Against 553 binding constants that were measured, or follow from measured constants, ωB97M-V's values with no outer waters were 9.3 powers of ten off on average (185% of their mean size), with a mean error of +9.3.", "log₁₀ K of exchange": {"ωB97M-V": 15.6, "PBE0-D3(BJ)": 18.1, "r²SCAN-D4": 14.6, "LC-ωPBE-D3(BJ)": 20.7, "CCSD(T)": 26.0}, "agreement": "The 5 methods agree in sign, and span 11.4, or 73% of ωB97M-V's value. They share the structures and the model of the water, whose errors aren't in that spread.", "in_another_continuum": {"ωB97M-V in C-PCM": 13.6}}], "free_energy's_parts_kJ_per_mol": {"ωB97M-V energy in a vacuum": -1323.0, "ωB97M-V SMD solvation": 56.9, "the protons' cited hydration": 1112.5, "B3LYP-D4 nuclear motion, with spin and symmetry": 64.7, "total with no outer waters": -88.8, "ωB97M-V change to the model with outer waters": 12.9, "total with 12 outer waters": -75.9}, "species": [{"species": "[Ti(OH)₄(H₂O)₂]", "spin": "singlet", "coordination_number": 6, "shape": "distorted octahedral", "opposite_each_other": ["H₂O and OH", "H₂O and OH", "OH and OH"], "bonds_to_the_centre": [{"donor": "OH", "B3LYP-D4_lengths_Å": [1.843, 1.851, 1.873, 1.9], "ωB97M-V_bond_orders": [0.96, 0.92, 0.86, 0.77]}, {"donor": "H₂O", "B3LYP-D4_lengths_Å": [2.32, 2.424], "ωB97M-V_bond_orders": [0.22, 0.17]}], "ωB97M-V_charges_e": {"Ti": 1.49, "OH, on average": -0.43, "H₂O, on average": 0.12}, "most_positive_proton": {"on": "O", "ωB97M-V_charge_e": 0.427, "B3LYP-D4_bond_length_Å": 0.97}, "ωB97M-V_levels_eV": {"highest filled": -10.737, "lowest empty": 0.595}, "ωB97M-V_dipole_D": 10.85, "ωB97M-V_SMD_solvation_energy_kJ_per_mol": -156.3, "CCSD_T1_diagnostic": 0.0224, "B3LYP-D4_zero_point_energy_kJ_per_mol": 260.5, "symmetry_number": 2, "searched": {"relaxations by the learned potential": 264, "constitutions ranked by DFT": 17, "forms that DFT began to relax": 7}, "other_forms": [{"form": "[Ti(OH)₄]", "spin": "singlet", "shape": "tetrahedral", "donors": {"OH": 4}, "free_energy_above_it_with_no_outer_waters_kJ_per_mol": {"ωB97M-V": -23.2, "PBE0-D3(BJ)": -31.7, "r²SCAN-D4": -17.3, "LC-ωPBE-D3(BJ)": -33.4}}, {"form": "[Ti(OH)₄(H₂O)]", "spin": "singlet", "shape": "trigonal bipyramidal", "donors": {"OH": 4, "H₂O": 1}, "free_energy_above_it_with_no_outer_waters_kJ_per_mol": {"ωB97M-V": -15.1, "PBE0-D3(BJ)": -18.9, "r²SCAN-D4": -11.7, "LC-ωPBE-D3(BJ)": -19.8}}], "forms_compared_with_outer_waters": {"about": "Each is from its own search, and as DFT left it. Their free energies are by ωB97M-V and the learned potential's vibrations, and are unsure by about 10 kJ/mol. ", "forms": [{"form": "[Ti(OH)₄(H₂O)₂]", "spin": "singlet", "shape": "octahedral", "donors": {"OH": 4, "H₂O": 2}, "free_energy_kJ_per_mol": 0}, {"form": "[Ti(OH)₄(H₂O)]", "spin": "singlet", "shape": "trigonal bipyramidal", "donors": {"OH": 4, "H₂O": 1}, "free_energy_kJ_per_mol": 0}, {"form": "[Ti(OH)₄]", "spin": "singlet", "shape": "tetrahedral", "donors": {"OH": 4}, "free_energy_kJ_per_mol": 4}]}, "its_clusters_with_outer_waters": [{"hydrogen_bonds_given_to_the_outer_waters": 8, "hydrogen_bonds_taken_from_them": 6, "ωB97M-V_charge_on_them_e": 0.03, "B3LYP-D4_bonds_to_the_centre_Å": {"OH": [1.845, 1.846, 1.859, 1.969], "H₂O": [2.232, 2.536]}, "ωB97M-V_chemical_potential_less_that_with_no_outer_waters_kJ_per_mol": 7.1}, {"hydrogen_bonds_given_to_the_outer_waters": 6, "hydrogen_bonds_taken_from_them": 6, "ωB97M-V_charge_on_them_e": 0.01, "B3LYP-D4_bonds_to_the_centre_Å": {"OH": [1.823, 1.834, 1.872, 1.958], "H₂O": [2.372, 2.415]}, "ωB97M-V_chemical_potential_less_that_with_no_outer_waters_kJ_per_mol": -1.8}]}, {"species": "H₃P₂O₇⁻", "spin": "singlet", "the_ligands'_movable_protons_are_on": {"phosphoryl O": 3}, "most_positive_proton": {"on": "O", "ωB97M-V_charge_e": 0.448, "B3LYP-D4_bond_length_Å": 0.974}, "ωB97M-V_most_negative_donor's_charge_e": -1.12, "ωB97M-V_levels_eV": {"highest filled": -10.5, "lowest empty": 0.755}, "ωB97M-V_dipole_D": 11.35, "ωB97M-V_SMD_solvation_energy_kJ_per_mol": -325.2, "CCSD_T1_diagnostic": 0.0138, "B3LYP-D4_zero_point_energy_kJ_per_mol": 161.7, "symmetry_number": 1, "searched": {"relaxations by the learned potential": 440, "constitutions ranked by DFT": 2, "forms that DFT began to relax": 5}, "other_forms": [{"form": "H₃P₂O₇⁻", "spin": "singlet", "the_ligands'_movable_protons_are_on": {"phosphoryl O": 3}, "conformation": "closed by a hydrogen bond from an acidic OH to another of its oxygens", "free_energy_above_it_with_no_outer_waters_kJ_per_mol": {"ωB97M-V": -11.1, "PBE0-D3(BJ)": -15.2, "r²SCAN-D4": -14.3, "LC-ωPBE-D3(BJ)": -12.9}}], "forms_compared_with_outer_waters": {"about": "Each is from its own search, and as DFT left it. Their free energies are by ωB97M-V and the learned potential's vibrations, and are unsure by about 10 kJ/mol. ", "forms": [{"form": "H₃P₂O₇⁻", "spin": "singlet", "the_ligands'_movable_protons_are_on": {"phosphoryl O": 3}, "free_energy_kJ_per_mol": 0}, {"form": "H₃P₂O₇⁻", "spin": "singlet", "the_ligands'_movable_protons_are_on": {"phosphoryl O": 3}, "conformation": "closed by a hydrogen bond from an acidic OH to another of its oxygens", "free_energy_kJ_per_mol": 3}]}, "its_clusters_with_outer_waters": [{"hydrogen_bonds_given_to_the_outer_waters": 3, "hydrogen_bonds_taken_from_them": 9, "ωB97M-V_charge_on_them_e": -0.02, "ωB97M-V_chemical_potential_less_that_with_no_outer_waters_kJ_per_mol": -65.3}, {"hydrogen_bonds_given_to_the_outer_waters": 3, "hydrogen_bonds_taken_from_them": 8, "ωB97M-V_charge_on_them_e": -0.05, "ωB97M-V_chemical_potential_less_that_with_no_outer_waters_kJ_per_mol": -50.3}, {"hydrogen_bonds_given_to_the_outer_waters": 3, "hydrogen_bonds_taken_from_them": 8, "ωB97M-V_charge_on_them_e": 0.0, "ωB97M-V_chemical_potential_less_that_with_no_outer_waters_kJ_per_mol": -60.3}]}, {"species": "[TiO(H₂P₂O₇)(H₂O)₃]", "spin": "singlet", "coordination_number": 6, "shape": "distorted octahedral", "opposite_each_other": ["H₂O and O", "H₂O and phosphoryl O of H₂P₂O₇", "H₂O and phosphoryl O of H₂P₂O₇"], "bonds_to_the_centre": [{"donor": "phosphoryl O of H₂P₂O₇", "B3LYP-D4_lengths_Å": [1.974, 1.976], "ωB97M-V_bond_orders": [0.53, 0.54]}, {"donor": "O", "B3LYP-D4_lengths_Å": [1.63], "ωB97M-V_bond_orders": [2.01]}, {"donor": "H₂O", "B3LYP-D4_lengths_Å": [2.105, 2.107, 2.463], "ωB97M-V_bond_orders": [0.35, 0.35, 0.13]}], "ωB97M-V_charges_e": {"Ti": 1.4, "H₂P₂O₇": -1.36, "O": -0.61, "H₂O, on average": 0.19}, "the_ligands'_movable_protons_are_on": {"phosphoryl O": 2}, "most_positive_proton": {"on": "O", "ωB97M-V_charge_e": 0.451, "B3LYP-D4_bond_length_Å": 0.972}, "ωB97M-V_levels_eV": {"highest filled": -11.109, "lowest empty": 0.355}, "ωB97M-V_dipole_D": 29.2, "ωB97M-V_SMD_solvation_energy_kJ_per_mol": -363.1, "CCSD_T1_diagnostic": 0.0203, "B3LYP-D4_zero_point_energy_kJ_per_mol": 347.4, "symmetry_number": 1, "searched": {"relaxations by the learned potential": 264, "constitutions ranked by DFT": 32, "forms that DFT began to relax": 9}, "B3LYP-D4_harmonic_wavenumbers_cm⁻¹": "40 70 93 113 124 137 161 162 183 194 206 218 226 240 242 254 268 275 282 298 319 322 337 350 394 404 414 433 453 469 476 517 527 543 577 628 698 742 763 851 896 928 977 995 1024 1076 1177 1241 1274 1575 1579 1626 3296 3736 3739 3742 3748 3817 3819 3821", "B3LYP-D4_atoms_Å": "Ti 0.000 0.000 0.000; O 4.164 0.689 1.564; P 3.174 0.120 0.635; O 1.731 0.626 0.718; O 3.650 0.262 -0.868; O 3.080 -1.480 0.894; P 1.990 -2.577 0.426; O 0.668 -1.838 0.268; O 2.399 -2.936 -1.071; O 2.049 -3.726 1.348; O -1.038 0.230 1.236; O -0.271 1.912 -0.843; O 1.280 -0.226 -2.092; O -1.455 -0.752 -1.322; H 2.899 0.126 -1.505; H 3.160 -3.536 -1.154; H -1.136 2.346 -0.758; H 0.078 2.146 -1.720; H 1.020 0.300 -2.865; H 1.336 -1.146 -2.403; H -2.387 -0.503 -1.207; H -1.286 -0.813 -2.277", "its_clusters_with_outer_waters": [{"hydrogen_bonds_given_to_the_outer_waters": 6, "hydrogen_bonds_taken_from_them": 8, "ωB97M-V_charge_on_them_e": 0.19, "B3LYP-D4_bonds_to_the_centre_Å": {"phosphoryl O of H₂P₂O₇": [1.972, 1.998], "O": [1.652], "H₂O": [2.025, 2.087, 2.45]}, "ωB97M-V_chemical_potential_less_that_with_no_outer_waters_kJ_per_mol": -54.1}], "the_first_cluster's_B3LYP-D4_atoms_Å": "Ti 0.000 0.000 0.000; O 4.190 1.459 0.824; P 3.178 0.642 0.117; O 1.708 0.943 0.432; O 3.366 0.704 -1.441; O 3.392 -0.906 0.522; P 2.443 -2.195 0.264; O 1.063 -1.659 -0.086; O 2.998 -2.855 -1.040; O 2.532 -3.060 1.471; O -0.655 -0.060 1.515; O -0.873 1.726 -0.599; O 0.959 0.184 -2.247; O -1.490 -1.030 -1.036; H 2.486 0.522 -1.910; H 3.860 -3.434 -0.967; H -1.195 2.396 0.074; H -0.553 2.203 -1.421; H 0.610 0.925 -2.788; H 1.020 -0.637 -2.791; H -2.074 -0.495 -1.597; H -1.270 -1.877 -1.551; O 0.143 2.711 -2.816; H 0.991 3.217 -2.670; H -0.382 3.218 -3.453; O 1.466 -2.260 -3.307; H 1.858 -2.445 -4.173; H 2.132 -2.526 -2.636; O 1.140 3.366 1.744; H 0.184 3.562 1.652; H 1.252 2.499 1.301; O 0.552 -1.981 3.298; H 1.239 -2.400 2.742; H 0.133 -1.325 2.705; O 3.303 4.178 0.195; H 3.792 3.354 0.388; H 2.486 4.078 0.734; O -0.873 -3.207 -2.306; H -1.511 -3.453 -2.993; H -0.043 -2.963 -2.786; O 4.879 -4.434 1.864; H 4.007 -3.974 1.830; H 4.689 -5.317 2.218; O 2.482 3.965 -2.405; H 3.169 3.443 -2.846; H 2.780 4.028 -1.459; O -1.621 3.407 1.287; H -2.282 4.092 1.104; H -2.011 2.805 1.976; O -2.315 1.483 3.039; H -3.218 1.136 2.979; H -1.756 0.837 2.543; O 5.109 -4.237 -0.818; H 5.027 -5.102 -1.252; H 5.125 -4.426 0.159; O 3.346 2.469 3.362; H 2.515 2.877 3.052; H 3.715 2.081 2.542"}], "notes_on_the_results": {"doubts": ["H₃P₂O₇⁻: Other clusters with outer waters were dropped as DFT relaxed them (in 5 attempts, a hydroxide or hydronium ion split off), so any that lasted may be untypical."]}, "run_times": ["a search by a learned potential (OrbMol-v2, with a cheap continuum), with single points by B3LYP-D4 in C-PCM water in PySCF, 2 runs (3 to 18 atoms): 18 to 147 s each on 8 vCPUs (AMD EPYC).", "relaxation of the likeliest forms by B3LYP-D4 in C-PCM water, in PySCF, 5 runs (12 to 15 atoms): 50 to 184 s each on 8 vCPUs (AMD EPYC, Intel Xeon).", "a search by a learned potential (OrbMol-v2, with a cheap continuum), with single points and forces by B3LYP-D4 in C-PCM water in PySCF (18 atoms): 146 s on 8 vCPUs (Intel Xeon).", "relaxation of the likeliest forms by B3LYP-D4 in C-PCM water, in PySCF (3 atoms): 17 s on 4 vCPUs (AMD EPYC).", "vibrations by B3LYP-D4 in C-PCM water, in PySCF, 3 runs (3 to 12 atoms): 5 to 366 s each on 4 vCPUs (AMD EPYC).", "def2-TZVPD single points in PySCF, in four functionals in SMD water, and in ωB97M-V also in C-PCM and a vacuum, 10 runs (3 to 15 atoms): 11 to 541 s each on 4 vCPUs (AMD EPYC, Intel Xeon).", "vibrations by B3LYP-D4 in C-PCM water, in PySCF, 4 runs (12 to 22 atoms): 103 to 1,569 s each on 16 vCPUs (AMD EPYC, Intel Xeon).", "a search for forms with more bound waters by a learned potential (OrbMol-v2, with a cheap continuum), with single points by B3LYP-D4 in C-PCM water in PySCF, 2 runs (18 to 25 atoms): 66 to 89 s each on 8 vCPUs (AMD EPYC, Intel Xeon).", "a search of outer waters by a learned potential (OrbMol-v2, with a cheap continuum), 15 runs (45 to 58 atoms): 400 to 1,031 s each on 32 vCPUs (AMD EPYC, Intel Xeon).", "relaxation with outer waters by B3LYP-D4 in C-PCM water, in PySCF, 22 runs (45 to 51 atoms): 397 to 1,752 s each on 16 vCPUs (AMD EPYC, Intel Xeon).", "a search of outer waters by a learned potential (OrbMol-v2, with a cheap continuum), with a closed-shell stand-in for the centre, 9 runs (45 to 58 atoms): 612 to 1,769 s each on 32 vCPUs (AMD EPYC, Intel Xeon).", "def2-TZVPD single points in PySCF, in three functionals in SMD water, 14 runs (45 to 51 atoms): 755 to 1,238 s each on 16 vCPUs (AMD EPYC, Intel Xeon).", "vibrations with outer waters by B3LYP-D4 in C-PCM water, in PySCF, 14 runs (48 to 58 atoms): 1,272 to 3,452 s each on 32 vCPUs (AMD EPYC, Intel Xeon).", "a search by a learned potential (OrbMol-v2, with a cheap continuum), with single points by B3LYP-D4 in C-PCM water in PySCF (12 atoms): 96 s on 16 vCPUs (AMD EPYC).", "a search by a learned potential (OrbMol-v2, with a cheap continuum), with single points and forces by B3LYP-D4 in C-PCM water in PySCF, 2 runs (12 to 28 atoms): 86 to 1,059 s each on 16 vCPUs (AMD EPYC).", "relaxation of the likeliest forms by B3LYP-D4 in C-PCM water, in PySCF (25 atoms): 1,188 s on 16 vCPUs (AMD EPYC).", "def2-TZVPD single points in PySCF, in four functionals in SMD water, and in ωB97M-V also in C-PCM and a vacuum, 3 runs (22 to 25 atoms): 839 to 1,008 s each on 8 vCPUs (AMD EPYC, Intel Xeon).", "relaxation with outer waters by B3LYP-D4 in C-PCM water, in PySCF, 2 runs (58 atoms): 1,106 to 2,061 s each on 32 vCPUs (AMD EPYC, Intel Xeon).", "def2-TZVPD single points in PySCF, in three functionals in SMD water (58 atoms): 893 s on 32 vCPUs (AMD EPYC)."]}